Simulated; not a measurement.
{"formula": "KLiFeCl5", "space_group": "C2/c", "property": "magnetic ordering temperature, exchange couplings and magnons", "method": {"name": "r²SCAN+U+rVV10 (U = 2.5 eV on Fe) fit to collinear orders' energies, with a classical Monte Carlo", "program": "The DFT code and UppASD 6.0.2", "known_error": "On oxides and fluorides with a U it was mostly too low, and came within a quarter of the measured ordering temperature for 7 of 9 in our first test but only 1 of 11 in a second, where it gave 0.1 to 2 times the measured one, and it was far too high for a ferromagnetic iodide."}, "notes": ["The couplings are from the energies of collinear orders, with the relaxed crystal held. 16 runs were made, in cells of up to 32 atoms. The k-meshes have 12 to 24 points.", "The magnons are from linear spin-wave theory without anisotropy.", "The Curie–Weiss temperature is much rougher than an ordering temperature, and can have the wrong sign where couplings compete.", "A coupling's neighbours are the number of such pairs that an atom of its first site has, on average.", "With the same couplings, quantum spins S would have mean-field and Curie–Weiss temperatures (S + 1)/S times as large as these classical ones.", "With a U the couplings and magnons may still be too strong. Classical spins order too low, which can hide that in the temperature.", "The remaining notes are on the crystal's structure and ground state.", "In our tests on five chlorides and bromides, the gap in r²SCAN with a U was up to 1.5 eV too narrow.", "r²SCAN+U+rVV10 can choose the wrong magnetic order, or give one to a crystal that really has none."], "caution": "Some of these results are doubtful; see the notes after them.", "values": {"neel_temperature_K": 8.6, "mean_field_temperature_K": 12, "curie_weiss_temperature_K": -9.5, "model_keeps_the_order": true, "magnon_bandwidth_meV": 1.3, "fastest_magnon_speed_km_per_s": 0.94, "slowest_magnon_speed_km_per_s": 0.32, "mean_spins_with_what_they_induce_μB": {"Fe": 5.0}, "chief_couplings": [{"pair": "Fe–Fe", "distance_Å": 5.89, "neighbours": 2, "spins": "parallel", "J_meV": 0.14}, {"pair": "Fe–Fe", "distance_Å": 7.27, "neighbours": 4, "spins": "opposed", "J_meV": -0.4}, {"pair": "Fe–Fe", "distance_Å": 7.36, "neighbours": 2, "spins": "opposed", "J_meV": -0.58}]}, "structure": {"cell": {"a": 8.886, "b": 11.503, "c": 8.578, "beta": 110.11}, "sites": [["K", "4e", 0, 0.3299, 0.25], ["Li", "4a", 0, 0, 0], ["Fe", "4e", 0, 0.6756, 0.25], ["Cl", "4e", 0, 0.067, 0.25], ["Cl", "8f", 0.1265, 0.2144, 0.624], ["Cl", "8f", 0.1686, 0.434, 0.9447]], "relaxed_in": "r²SCAN+U+rVV10 (U = 2.5 eV on Fe)", "starting_structure": "a calculated one from the Alexandria database"}, "ground_state": {"method": "r²SCAN+U+rVV10", "program": "dft", "energy_above_hull_meV_per_atom": 51, "magnetic_order": "antiferromagnetic"}, "notes_on_the_results": {"notes": ["They are fitted to E = −Σ J e·e over pairs of unit vectors, so a positive J favours parallel spins. There are 7 couplings, out to 8.9 Å, which take in those of longer bonds. Of the couplings, 4 are too small to tell from none, and taken as none. The fit misses the energies by 0.16 meV per spin, where those energies span 2.9 meV per spin. So large a misfit could hide weak couplings that matter, so the results are rough.", "All of one atom's couplings add up to: Fe +3.05 meV. In such a sum each counts as positive where it favours this order. In the model, parallel spins lie 2.8 meV per spin above this order, with the structure held.", "In the model this order is stable against every small turn, so no spiral, canting or other order lies lower."]}, "run_times": {"this_property": ["r²SCAN+U+rVV10 single point, 14 runs (32 atoms, spin-polarised): from 11 s (12 k-points) to 28 s (18 k-points) on 16 vCPUs (Intel Xeon), summing to 4.2 min.", "r²SCAN+U+rVV10 single point, 2 runs (16 atoms, 24 k-points, spin-polarised): 21 to 29 s each on 4 vCPUs (Intel Xeon).", "UppASD, classical Heisenberg Monte Carlo temperature scan with the model's ground state and spin waves (4 spins and 16 couplings per cell, supercells of some thousands of spins): 29 s on 16 vCPUs (AMD EPYC).", "Together these used 78 vCPU-minutes."]}}